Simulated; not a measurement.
{"formula": "CsInGe", "space_group": "P4/nmm", "property": "plasma frequency and Fermi velocity", "method": {"name": "r²SCAN", "program": "The DFT code and BoltzTraP2 26.3.1", "known_error": "In our tests on 28 metals, its plasma frequencies missed the measured ones by 13% in the median and were mostly too high, most of all in the magnets Fe and FeSn, at 1.7 and 2.6 times the measured."}, "notes": ["BoltzTraP2 interpolated the bands from 11774 irreducible k-points. The sums over the Fermi surface are at 300 K, without spin–orbit coupling. The plasma frequency is Drude's, unscreened. All electrons are taken to have one mean free path λ, which isn't calculated. Correlations that make electrons heavier are left out."], "caution": "Some of these results are doubtful; see the notes after them.", "values": {"plasma_frequency_eV": 2.75, "rms_fermi_velocity_1e5_m_per_s": 7.09, "resistivity_times_mean_free_path_1e-16_ohm_m2": 50.6, "lowest_plasma_frequency_eV": 0.45, "highest_plasma_frequency_eV": 3.35, "resistivity_times_mean_free_path_along_best_axis_1e-16_ohm_m2": 34.3, "resistivity_times_mean_free_path_along_worst_axis_1e-16_ohm_m2": null}, "structure": {"origin_choice": 2, "cell": {"a": 4.708, "c": 9.101}, "sites": [["Cs", "2c", 0.25, 0.25, 0.3465], ["In", "2a", 0.75, 0.25, 0], ["Ge", "2c", 0.25, 0.25, 0.8189]], "relaxed_in": "r²SCAN", "starting_structure": "a calculated one from the Alexandria database"}, "ground_state": {"method": "r²SCAN", "program": "dft", "energy_above_hull_meV_per_atom": 37, "magnetic_order": "none"}, "notes_on_the_results": {"notes": ["The plasma frequency is 3.35 eV in the ab plane and 0.45 along c, with a root mean square of 2.75. On their own k-mesh, these sums have 0.19 states per eV and atom at the Fermi level.", "The resistivity times λ is 34.3 × 10⁻¹⁶ Ω m² in the ab plane and 1200 along c, with a harmonic mean of 50.6. A product of over 999 isn't given as a value, since it is only rough, and the k-mesh's noise can make it far too low.", "These figures aren't quite converged: between the two densest k-meshes that were used, the lowest, the middle and the highest plasma frequency differ by 0.00, 0.10 and 0.10 eV, and their root mean square by 3%."]}, "run_times": {"this_property": ["r²SCAN single point with band energies, 2 runs (6 atoms, 216 k-points): 21 s (bands at 50 k-points) and 29 s (bands at 108 k-points) on 4 vCPUs (Intel Xeon).", "r²SCAN single point with band energies, 14 runs (6 atoms, 216 k-points): from 5 s (bands at 320 k-points) to 70 s (bands at 3,925 k-points) on 16 vCPUs, summing to 5.4 min.", "BoltzTraP2, band interpolation and Boltzmann transport, 5 runs (6 atoms): from 3 s (4 bands, 50 irreducible k-points) to 21 s (4 bands, 1,680 irreducible k-points) on 4 vCPUs (Intel Xeon), summing to 39 s.", "BoltzTraP2, band interpolation and Boltzmann transport, 2 runs (6 atoms, 4 bands): 1.7 min (4,410 irreducible k-points) and 11 min (11,774 irreducible k-points) on 32 vCPUs.", "Together these used 8.5 vCPU-hours."]}}